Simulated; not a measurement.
{"formula": "Cs2KYbF6", "space_group": "Fm-3m", "property": "electric field gradients and quadrupole couplings", "method": {"name": "r²SCAN", "program": "dft", "known_error": "In our tests on 74 crystals, none a known magnet or with a U, 83 quadrupole couplings lay typically 10% from the measured ones, but small ones can be far off, and in four salts with nearly degenerate d orbitals Fe's Mössbauer splittings were mostly 1.6 to 3 times too large."}, "notes": ["The gradients are for atoms at rest. Vzz is the tensor's principal value of largest size. A coupling is the size of eQVzz/h, for the isotope's tabulated quadrupole moment Q (Stone, IAEA, INDC(NDS)-0833, 2021).", "Spin–orbit coupling is left out, which can move the gradients at and beside Yb. In our tests it moved some heavy elements' by next to nothing, and Bi's in Bi₂Se₃ by over half.", "The gradients are those of the magnetic state, whose order, uneven filling of the orbitals or slight distortion can give a site a gradient or an asymmetry that the structure's symmetry forbids. Where it makes a site's atoms differ, the largest is given. An NQR line leaves out the hyperfine field of that order, which would split it.", "The remaining notes are on the crystal's structure and ground state.", "r²SCAN binds trivalent Yb too weakly, by about 0.6 eV for each Yb atom beyond its usual error, and divalent YbCl₂ by 0.4, in our tests against measurement. It also puts Yb's filled 4f levels too high, which narrows the gap of a compound of divalent Yb or closes it.", "Beside the open 4f shell of trivalent Ce, Eu or Yb, the gap in r²SCAN usually opens at the 4f levels, and was 4 to 8 times too narrow in our tests on five oxides.", "With spin–orbit coupling a gap in r²SCAN is usually too narrow, so it needn't be nearer the real one than the gap without.", "r²SCAN can choose the wrong magnetic order, or give one to a crystal that really has none."], "caution": "The crystal's structure or ground state is in some doubt; see the notes after the results.", "values": {"sites": {"Cs": {"Vzz_1e21_V_per_m2": 0.069, "asymmetry": 0.0, "isotope": "133Cs", "quadrupole_coupling_size_MHz": 0.0057, "highest_NQR_line_MHz": 0.0012}, "K": {"Vzz_1e21_V_per_m2": -0.124, "asymmetry": 0.0, "isotope": "39K", "quadrupole_coupling_size_MHz": 0.181, "highest_NQR_line_MHz": 0.091}, "Yb": {"Vzz_1e21_V_per_m2": null}, "F": {"Vzz_1e21_V_per_m2": 0.75, "asymmetry": 0.24, "Vzz_axis": "at 13° to its shortest bond (to Yb)"}}}, "structure": {"cell": {"a": 9.378}, "sites": [["Cs", "8c", 0.25, 0.25, 0.25], ["K", "4a", 0, 0, 0], ["Yb", "4b", 0.5, 0.5, 0.5], ["F", "24e", 0.2722, 0, 0]], "relaxed_in": "r²SCAN", "starting_structure": "a guess, made by putting other elements into another crystal's structure, and relaxing or resizing it with learned potentials"}, "ground_state": {"method": "r²SCAN", "program": "dft", "energy_above_hull_meV_per_atom": 0, "magnetic_order": "ferromagnetic", "kind_of_order_is_decided_in_this_method": false}, "notes_on_the_results": {"notes": ["In 10²¹ V/m², Vzz comes out as −0.61 (asymmetry 0.00) at Yb. That isn't given as a value, since the f shell may be partly filled, and this calculation can't be relied on for which of its orbitals are filled.", "By Löwdin's projections, F's p orbital along the axis of Vzz holds 1.89 electrons, and the two across it 1.88 each on average. These counts move charge from anions to cations, so they compare only between sites with like neighbours, and to about 0.03 electron. In our tests an imbalance of under 0.2 electron followed the gradient poorly.", "The remaining notes are on the crystal's structure and ground state.", "The magnetic order is undecided, since the lowest states are too close to rank with confidence.", "A distortion to a lower symmetry shifts atoms by up to 0.02 Å, which is averaged out in the structure that is given."]}, "run_times": {"this_property": ["r²SCAN single point with electric field gradients (10 atoms, 6×6×6 k-mesh, spin-polarised): 67 s on 4 vCPUs (Intel Xeon).", "r²SCAN single point (10 atoms, 6×6×6 k-mesh, spin-polarised): 81 s on 4 vCPUs (Intel Xeon).", "Together these used 9.9 vCPU-minutes."]}}